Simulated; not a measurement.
{"formula": "Ca3Pd4Bi8", "space_group": "Pbam", "property": "orbital make-up of the electronic states", "method": {"name": "r²SCAN+rVV10, with Löwdin's projections of the states", "program": "our DFT code", "known_error": "In our tests on 61 crystals, our DFT code and VASP agreed within 0.05 eV on a centre and 1 point on a share nine times in ten, but another choice of orbitals often changes a share by 10 to 60% of itself, and typically moves a centre by 0.1 eV, or by 0.3 for an early metal's d and 0.7 for a metal's p."}, "notes": ["Our DFT code projects the states on free atoms' orbitals, made orthogonal by Löwdin's method, and our own script averages over energy, so counts and shares are approximate.", "A shell's centre is the mean energy of the middle 80% of its filled states, over all its element's atoms, and its marks are the means around their 10% and 90% points. Its count includes its share of the bonds, so a formally empty shell has one too.", "Energies are from the Fermi level, and states are counted down to −12 eV, or −17 for Bi 6s and Bi 6p. A shell may have gaps between its marks, so its centre is a mean and needn't be a level. Weight in a distant band can pull a mark far out, and the centre too.", "Densities of states are of both spins, and are converged to about 5%, except beside narrow peaks and in dips. Those at the Fermi level are averaged over about 0.1 eV, so beside a steep edge they take in its tail.", "The rest of the states lies in shells that aren't named, such as most elements' outer s, or in no orbital, as between the atoms. Most metals' empty p shells aren't projected on, so their neighbours' counts and shares take in part of that weight.", "The empty d shell of Ca is projected on for the shares, and not for the counts.", "The d shell of Ca is wide enough to take in part of the neighbours' states, so its weight at the Fermi level can be too high.", "These states are calculated without spin–orbit coupling, which would split Bi 6p."], "values": {"filled_shells": {"Pd 4d": {"electrons_per_atom": 9.4, "centre_eV": -3.21, "lower_mark_eV": -4.4, "upper_mark_eV": -1.8}, "Bi 6s": {"electrons_per_atom": 1.9, "centre_eV": -10.96, "lower_mark_eV": -12.4, "upper_mark_eV": -5.9}, "Bi 6p": {"electrons_per_atom": 3.5, "centre_eV": -2.81, "lower_mark_eV": -5.5, "upper_mark_eV": -0.6}}, "states_at_the_fermi_level_per_eV_per_atom": 0.37, "mean_states_per_eV_per_atom_in_ranges_from_the_fermi_level": {"−1.5 to 0 eV": 0.52, "−0.3 to 0 eV": 0.39, "0 to 0.3 eV": 0.38, "0 to 1.5 eV": 0.38}, "shares_at_the_fermi_level_percent": {"Bi 6p": 61, "Pd 4d": 16, "Ca 3d": 12, "Bi 6s": 5, "the rest": 6}, "states_at_the_fermi_level_per_eV_per_atom_of_its_element": {"Ca 3d": 0.22, "Pd 4d": 0.22, "Bi 6s": 0.036, "Bi 6p": 0.43}}, "structure": {"cell": {"a": 10.841, "b": 17.048, "c": 4.173}, "sites": [["Ca", "2a", 0, 0, 0], ["Ca", "4g", 0.1415, 0.3005, 0], ["Pd", "4g", 0.072, 0.8243, 0], ["Pd", "4h", 0.0454, 0.4217, 0.5], ["Bi", "4g", 0.1287, 0.5379, 0], ["Bi", "4h", 0.1053, 0.1439, 0.5], ["Bi", "4h", 0.1106, 0.7137, 0.5], ["Bi", "4h", 0.1966, 0.9137, 0.5]], "relaxed_in": "r²SCAN+rVV10", "starting_structure": "a measured one from the Crystallography Open Database"}, "ground_state": {"method": "r²SCAN+rVV10", "program": "our DFT code", "energy_above_hull_meV_per_atom": 0, "magnetic_order": "none"}, "notes_on_the_results": {"notes": ["Within 1.5 eV of the Fermi level the density of states, per eV and atom and averaged over about 0.1 eV, is highest (0.71) at the lower end of that range. Within 1.5 eV of the Fermi level it is lowest (0.32) at +0.35 eV."]}, "run_times": {"this_property": ["Our DFT code, r²SCAN+rVV10 single point with density of states, 2 runs (30 atoms, 108 k-points, 384-point k-mesh for the density of states): 4.3 to 4.4 min each on 16 vCPUs (AMD EPYC).", "Of these, the runs added for the analysis of the shells (methods run: r²SCAN+rVV10) used 69 vCPU-minutes.", "Of these, the runs added for the analysis of the Fermi level (methods run: r²SCAN+rVV10) used 71 vCPU-minutes.", "A calculation may also rest on runs that weren't added for it."]}}